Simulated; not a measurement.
{"formula": "MgHgSn2As4", "space_group": "I-4", "property": "Raman spectrum", "method": {"name": "harmonic modes at Γ, from force constants by displacements in r²SCAN+rVV10, and Born charges and Raman tensors by perturbation theory in r²SCAN, with Placzek's formula for a powder's areas at 532 nm and 300 K, off resonance", "program": "The DFT code, with our own scripts for the modes, their symmetries and their areas", "known_error": "In our tests on 40 insulators, half of 110 measured Raman lines were met within 1.4%, and nine in ten within 7%."}, "notes": ["Strongest means of largest area. Widths aren't calculated, and a narrow line may stand taller.", "Only a few kinds of bond are examined in naming a mode's motion, so it may also stretch others.", "Stability away from Γ wasn't calculated.", "The values leave out spin–orbit coupling.", "The remaining notes are on the crystal's structure and ground state.", "The ground state's two gaps alone don't show whether spin–orbit coupling has inverted the bands."], "caution": "Some of these results are doubtful; see the notes after them.", "structure": {"cell": {"a": 6.095, "c": 11.921}, "sites": [["Mg", "2a", 0, 0, 0], ["Hg", "2c", 0, 0.5, 0.25], ["Sn", "2b", 0, 0, 0.5], ["Sn", "2d", 0, 0.5, 0.75], ["As", "8g", 0.2467, 0.2518, 0.8766]], "relaxed_in": "r²SCAN+rVV10", "starting_structure": "a calculated one from the Open Quantum Materials Database"}, "values": {"lines_allowed_by_symmetry": 15, "strongest_line_cm-1": null, "strongest_line_percent_of_area": null, "strongest_line_efficiency_1e-9_per_cm_per_sr": null, "total_efficiency_1e-9_per_cm_per_sr": null, "lines": [{"frequency_cm-1": 36, "symmetry": "E", "area_percent_of_strongest": null, "kinetic_energy_and_motion": "Hg 46%, As 31%, Sn 17%"}, {"frequency_cm-1": 43, "symmetry": "B", "area_percent_of_strongest": null, "kinetic_energy_and_motion": "Hg 55%, Sn 28%, As 17%"}, {"frequency_cm-1": 79, "symmetry": "E", "area_percent_of_strongest": null, "kinetic_energy_and_motion": "Sn 52%, As 38%"}, {"frequency_cm-1": 89, "symmetry": "B", "area_percent_of_strongest": null, "kinetic_energy_and_motion": "As 44%, Sn 39%, Mg 17%"}, {"frequency_cm-1": 147, "symmetry": "E", "area_percent_of_strongest": null, "kinetic_energy_and_motion": "As 53%, Hg 21%, Sn 18%"}, {"frequency_cm-1": 160, "symmetry": "B", "area_percent_of_strongest": null, "kinetic_energy_and_motion": "As 47%, Sn 32%, Hg 18%"}, {"frequency_cm-1": 175, "symmetry": "A", "area_percent_of_strongest": null, "kinetic_energy_and_motion": "As 100%"}, {"frequency_cm-1": 181, "symmetry": "A", "area_percent_of_strongest": null, "kinetic_energy_and_motion": "As 100%"}, {"frequency_cm-1": 194, "symmetry": "A", "area_percent_of_strongest": null, "kinetic_energy_and_motion": "As 100%; stretches Sn–As"}, {"frequency_cm-1": 208, "symmetry": "E", "area_percent_of_strongest": null, "kinetic_energy_and_motion": "As 50%, Sn 44%; stretches Sn–As"}, {"frequency_cm-1": 211, "symmetry": "B", "area_percent_of_strongest": null, "kinetic_energy_and_motion": "As 56%, Sn 39%; stretches Sn–As"}, {"frequency_cm-1": 226, "symmetry": "E", "area_percent_of_strongest": null, "kinetic_energy_and_motion": "As 64%, Sn 36%; stretches Sn–As"}, {"frequency_cm-1": 231, "symmetry": "B", "area_percent_of_strongest": null, "kinetic_energy_and_motion": "As 68%, Sn 31%; stretches Sn–As"}, {"frequency_cm-1": 287, "symmetry": "E", "area_percent_of_strongest": null, "kinetic_energy_and_motion": "Mg 74%, As 25%; stretches Mg–As"}, {"frequency_cm-1": 293, "symmetry": "B", "area_percent_of_strongest": null, "kinetic_energy_and_motion": "Mg 72%, As 27%; stretches Mg–As"}], "optical_modes_by_where_symmetry_allows_them": {"Raman": "3A", "Raman and infrared": "6B + 6E"}, "mean_electronic_permittivity": null}, "ground_state": {"method": "r²SCAN+rVV10", "program": "dft", "energy_above_hull_meV_per_atom": 13, "magnetic_order": "none"}, "notes_on_the_results": {"notes": ["In r²SCAN+rVV10 the crystal has almost no gap, so any laser would be in resonance.", "In r²SCAN+rVV10 the least direct gap is only 0.17 eV, under our limit of 0.3 eV, below which the response to a field may not be converged.", "In r²SCAN+rVV10 the least direct gap is only 0.17 eV, under our limit of 0.7 eV, below which a response of third order depends strongly on the gap, and may not be converged. So the lines' areas, the permittivity and any longitudinal frequency are unsettled, and nothing that rests on them counts as a value.", "Its lines under 50 cm⁻¹ aren't counted among the strongest, in the shares or in the efficiencies. They lie close to the laser's own line, and their areas go nearly as the inverse square of an unsure frequency. As calculated, and in percent of the strongest line above 50 cm⁻¹, those areas are 23 at 36 and 72 at 43 cm⁻¹.", "By the unsettled areas, the line of largest area above 50 cm⁻¹, at 175 cm⁻¹ and of symmetry A, has an efficiency of 30121 × 10⁻⁹ per cm and steradian, and 18% of the area of all the transverse lines above 50 cm⁻¹. Together, they have 167503 × 10⁻⁹ per cm and steradian.", "The line at 226 cm⁻¹ is 99% as strong as the strongest, so a small error could make them change places.", "In the vibration at 175 cm⁻¹, with the largest move of an atom taken as 0.1 Å, the first-order changes of length include +0.06 Å for Mg–As (2.60 Å long), −0.01 to +0.03 Å for Sn–As (2.61 Å long) and −0.09 Å for Hg–As (2.65 Å long).", "With a least direct gap of only 0.17 eV in r²SCAN+rVV10, the Raman strengths are rough, and in our test a gap of 1.2 eV gave ZnO the wrong strongest line. They grow fast as a gap narrows, so any error in the gap shows in them, and a laser of 2.33 eV that is near the real gap, or above it, gives other strengths, by resonance.", "Polar modes are given at their transverse frequencies, with only the Raman area that is scattered within about 15 cm⁻¹ of those. Their longitudinal and oblique waves scatter at other frequencies, up to 299 cm⁻¹, and are left out of the lines, the total and the shares.", "The remaining notes are on the crystal's structure and ground state.", "In r²SCAN+rVV10, a gap as narrow as this crystal's is often half the real one, or less."]}, "run_times": {"this_property": ["r²SCAN+rVV10 finite-difference Γ-point phonons with their ground state, 2 runs (8 atoms): 2.1 min (200 k-points) and 7.8 min (800 k-points) on 16 vCPUs (AMD EPYC).", "r²SCAN DFPT permittivity and Born charges with their ground state (8 atoms, 200 k-points, 8×8×8 k-mesh for the density and further k-points of its own for the field's response): 3.6 min on 16 vCPUs (Intel Xeon).", "r²SCAN DFPT Raman tensors and χ⁽²⁾ with their ground state (8 atoms, 4×4×4 k-mesh, 8×8×8 k-mesh for the density and further k-points of its own for the field's response): 50 min on 16 vCPUs (AMD EPYC).", "Together these used 17 vCPU-hours."]}}